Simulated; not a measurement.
{"formula": "Zn2(O2)F4", "space_group": "C2/m", "property": "Bader charges", "method": {"name": "r²SCAN+rVV10, with Bader's analysis of the density", "program": "our DFT code", "known_error": "In our tests on over 100 crystals, our DFT code's and VASP's mean charges of an element differed by 0.01 e in the median, and by about 0.3 e at most, in perchlorates, where our DFT code's match a calculation with all the electrons."}, "notes": ["A Bader charge is not an oxidation state: in a salt it's usually smaller, and in an alloy it also counts how the atoms share the space.", "Our own script averages the atoms' charges, and gives any maximum of the density on a bond between two like atoms of a non-metal or metalloid to those atoms.", "The remaining notes are on the crystal's structure and ground state.", "Where the moments lie on non-metals, the gap in r²SCAN+rVV10 can be far narrower than a hybrid functional's.", "r²SCAN+rVV10 can choose the wrong magnetic order, or give one to a crystal that really has none."], "structure": {"cell": {"a": 14.759, "b": 3.101, "c": 5.385, "beta": 79.15}, "sites": [["Zn", "4i", 0.2478, 0, 0.2507], ["O", "4i", 0.0178, 0, 0.3896], ["F", "4i", 0.1838, 0, 0.6203], ["F", "4i", 0.3175, 0, 0.8847]], "relaxed_in": "r²SCAN+rVV10", "starting_structure": "a calculated one from the Alexandria database"}, "values": {"mean_charges_e": {"Zn": 1.5, "O": 0.0, "F": -0.75}, "mean_basin_volumes_Å3": {"Zn": 8.9, "O": 15.6, "F": 14.2}}, "ground_state": {"method": "r²SCAN+rVV10", "program": "our DFT code", "energy_above_hull_meV_per_atom": 92, "magnetic_order": "antiferromagnetic"}, "notes_on_the_results": {"notes": ["The basins leave out 13% of the cell, where the density is under 0.001 electrons per bohr³."]}, "run_times": {"this_property": ["Our DFT code, r²SCAN+rVV10 single point with Bader charges (16 atoms, 168 k-points, spin-polarised): 25 s on 16 vCPUs (AMD EPYC)."]}}